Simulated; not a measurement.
{"formula": "AuI", "space_group": "P4_2/ncm", "property": "the cohesive energy, and the share of it that comes from correlation", "method": {"name": "AFQMC on cohesion, starting from the crystal as relaxed in r²SCAN+rVV10", "program": "Our DFT code; VASP 6.6.1", "as_run": ["Our DFT code calculated the energy by auxiliary-field quantum Monte Carlo (AFQMC) for the structure that r²SCAN+rVV10 relaxed, in a supercell of 16 atoms at one k-point, with a basis made from PBEsol's orbitals. VASP carried it to the infinite crystal by the random-phase approximation (RPA) on Hartree–Fock orbitals."], "by_quantity": ["cohesive energy: AFQMC"], "in_general": "Auxiliary-field quantum Monte Carlo (AFQMC), without a constraint, in a supercell of up to 168 electrons, carried to the infinite crystal by Hartree–Fock and the random-phase approximation (RPA). It leaves out vibrations and spin–orbit coupling. Our DFT code does the random walk, with harder atomic datasets than a ground state's, at their own cutoff. VASP gives Hartree–Fock and the RPA. Our own scripts choose the supercells, extrapolate in the basis and the k-mesh, and add the parts.", "caveats": ["The error is judged from tests against measurements, the walk's noise and the supercell's shape."]}, "notes": ["Our DFT code calculated the energy by auxiliary-field quantum Monte Carlo (AFQMC) for the structure that r²SCAN+rVV10 relaxed, in a supercell of 16 atoms at one k-point, with a basis made from PBEsol's orbitals. VASP carried it to the infinite crystal by the random-phase approximation (RPA) on Hartree–Fock orbitals."], "caution": "Some of these results are doubtful; see the notes after them.", "structure": {"origin_choice": 2, "cell": {"a": 4.249, "c": 14.137}, "sites": [["Au", "4c", 0, 0, 0.5], ["I", "4e", 0.25, 0.25, 0.1528]], "relaxed_in": "r²SCAN+rVV10", "starting_structure": "a measured one from the Crystallography Open Database"}, "values": {"cohesive_energy_by_AFQMC_in_eV_per_atom": 2.53, "correction_by_AFQMC_to_the_cohesive_energy_in_eV_per_atom": -0.13, "share_of_the_cohesive_energy_that_comes_from_correlation_in_%": 62}, "notes_on_the_results": {"notes": ["Cohesive energy by AFQMC: 2.53 ± 0.11 eV per atom, from free atoms that are calculated in the same way, without zero-point motion.", "r²SCAN+rVV10 itself gives 2.66 eV per atom, so the correction by AFQMC is −0.13 ± 0.11.", "That correction is under twice its error, so it doesn't quite settle whether the two methods disagree.", "On the same structure, Hartree–Fock gives 0.96 eV per atom, and with the RPA's correlation on its orbitals it gives 2.07. The walk adds 0.46 to that, since at a complete basis the RPA overstates the free atoms' correlation more than the crystal's. So correlation gives 62 ± 2% of the cohesive energy.", "All of these leave out spin–orbit coupling, which lowers a free atom of I. That would make a measured cohesive energy lower by up to about 0.15 eV per atom, which the error doesn't include.", "The error is judged from tests against measurements, the walk's noise and the supercell's shape. Much of it cancels between two forms of one formula, whose corrections have differed by about 0.02 eV per atom in our runs. The walk had 468 orbitals, and was carried to a complete basis by walking with more for each electron in a cell of 8 atoms. The last part of that way is by a rule that we fitted on smaller crystals and free atoms. It adds 0.69 eV per atom to the walk's correction of the crystal's energy by the RPA, which the free atoms' calculated part largely cancels."], "on_the_method": {"uncertainty_of_the_calculation": {"cohesive energy": "0.11 eV per atom"}}}, "run_times": {"this_calculation": ["Our DFT code, PBEsol ground state (8 atoms, 9 k-points): 2 s on 4 vCPUs (AMD EPYC).", "Our DFT code, free-projection AFQMC energy with its PBEsol orbitals (16 atoms, 1 k-point, 144 correlated electrons, 468 orbitals, statistical error of 0.7 meV per atom): 73 min on 60 vCPUs (AMD EPYC).", "Our DFT code, free-projection AFQMC energy with its PBEsol orbitals, 2 runs (8 atoms, 1 k-point, 72 correlated electrons): 13 min (234 orbitals, statistical error of 0.8 meV per atom) and 65 min (432 orbitals, statistical error of 1.2 meV per atom) on 32 vCPUs (Intel Xeon)."]}}